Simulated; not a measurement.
{"formula": "ScMn4Si2", "space_group": "P4_2/mnm", "property": "magnetic ground state among collinear orders", "method": {"name": "r²SCAN", "program": "dft", "known_error": "On metals of V to Ni other than oxides and halides in our tests, it told rightly whether a magnet has a net moment or is an antiferromagnet in 82 of 96, made strong magnets' net moments 14% too large on average, and gave moments to 13 of 22 that have no magnetic order. Its competing phases and elements may have used any of our builds. Put on one zero, their energies agreed within 0.13 meV per atom in nine of ten, but about one magnetic run in fifty ended in another state."}, "notes": ["The moments are spins alone, and a site's is that within a sphere whose radius is about 0.4 of its atom's shortest bond.", "Plain r²SCAN's moments in the antiferromagnetic metals that we tested were about right where the measured ones are large, but 1 to 2 μB too high where those are about 2 μB or less. Plain r²SCAN also gives moments, small or large, to many metals that have no magnetic order.", "r²SCAN's large moments on Mn made several metals' volumes over 5% too large in our tests."], "caution": "Some of these results are doubtful; see the notes after them.", "values": {"magnetic_order": "antiferromagnetic", "kind_of_order_is_decided_in_this_method": true, "net_moment_μB_per_formula_unit": 0.0, "site_moments_μB": {"Sc": [0.2, -0.2], "Mn": [3.02, -3.02]}, "list_of_orders": [{"order": "the ground state's order (spins opposed in none of the Mn–Mn pairs at 2.60 Å, none at 2.62 Å, all at 2.66 Å and none at 3.86 Å)", "energy_meV_per_magnetic_atom": -236}, {"order": "spins opposed in none of the Mn–Mn pairs at 2.60 Å, half at 2.62 Å, all at 2.66 Å and none at 3.86 Å", "energy_meV_per_magnetic_atom": -217}, {"order": "spins opposed in all of the Mn–Mn pairs at 2.60 Å, all at 2.62 Å, half at 2.66 Å and none at 3.86 Å", "energy_meV_per_magnetic_atom": -200}, {"order": "spins opposed in all of the Mn–Mn pairs at 2.60 Å, none at 2.62 Å, half at 2.66 Å and none at 3.86 Å", "energy_meV_per_magnetic_atom": -177}, {"order": "parallel spins", "energy_meV_per_magnetic_atom": 0}]}, "structure": {"cell": {"a": 7.275, "c": 3.857}, "sites": [["Sc", "2a", 0, 0, 0], ["Mn", "8i", 0.1519, 0.5938, 0], ["Si", "4f", 0.2904, 0.2904, 0]], "relaxed_in": "r²SCAN", "starting_structure": "a calculated one from the Alexandria database"}, "ground_state": {"method": "r²SCAN", "program": "dft", "energy_above_hull_meV_per_atom": 34}, "notes_on_the_results": {"notes": ["By their coarse meshes of k-points, the list's energies can be several meV off.", "Spins are parallel out to 2.62 Å, and opposed in all of the Mn–Mn pairs at 2.66 Å and in none at 3.86 Å. The spins form alternating (001) layers, 1.9 Å apart.", "This is the lowest state found from 59 collinear starts. The list's distances and energies, per Mn, are from rougher runs with fewer k-points, on one structure close to the final one. With the two compared states relaxed and with the full k-points, this state lies 194 meV per Mn below parallel spins. The list leaves out further states, from −162 up."]}}